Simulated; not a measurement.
{"formula": "MgTiO3", "space_group": "R-3", "property": "the optical frequencies, with the atoms that move in each", "method": {"name": "lattice dynamics at Γ, starting from the crystal as relaxed in B3LYP", "program": "our DFT code", "run_in": "B3LYP", "as_run": ["Our DFT code calculated the vibrations at Γ by perturbation theory in B3LYP, for the relaxed crystal. The force constants come from a coarser k-mesh than usual, and are corrected by the change that r²SCAN shows between the two."], "in_general": "The harmonic frequencies at the zone centre of the primitive cell are calculated in the ground state's own method and magnetic order, for a metal or an insulator. They leave out the longitudinal shift, anharmonicity and the rest of the zone, so they can't show that a crystal is stable. Against 15 or more crystals' measurements, r²SCAN's and HSE06's highest frequency was typically 2 or 3% off, more if soft. Our DFT code gives the force constants, or VASP the forces on displaced atoms, from which our own scripts take them. The scripts impose the crystal's symmetry and the acoustic sum rule, and find the modes."}, "notes": ["Our DFT code calculated the vibrations at Γ by perturbation theory in B3LYP, for the relaxed crystal. The force constants come from a coarser k-mesh than usual, and are corrected by the change that r²SCAN shows between the two."], "values": {"lowest_optical_vibration_at_Γ_in_cm⁻¹": 219, "highest_vibration_at_Γ_without_the_longitudinal_shift_in_cm⁻¹": 716}, "structure": {"cell": {"a": 5.074, "c": 13.994}, "sites": [["Mg", "6c", 0, 0, 0.1452], ["Ti", "6c", 0, 0, 0.3562], ["O", "18f", 0.0162, 0.3714, 0.9203]], "relaxed_in": "B3LYP", "starting_structure": "a measured one from the Crystallography Open Database"}, "notes_on_the_results": {"notes": ["Optical vibrations at Γ in cm⁻¹, each with the element that has the largest share of its kinetic energy: 219 (72% Ti), 258 (×2, 44% O), 279 (×2, 77% O), 298 (73% Mg), 299 (50% O), 310 (×2, 55% Mg), 319 (×2, 46% O), 341 (×2, 58% Mg), 398 (100% O), 403 (61% O), 440 (×2, 93% O), 481 (×2, 63% O), 486 (100% O), 498 (57% O), 537 (×2, 86% O), 636 (×2, 84% O), 714 (92% O), 716 (98% O). In a polar crystal these are the transverse frequencies.", "Each element's frequency in cm⁻¹, if one of its atoms moved in every primitive cell, all in step, with the other atoms held, as a root mean square over sites and directions: Mg 307, Ti 353 and O 465. The root mean square of all the frequencies at Γ, with the three acoustic ones as zero, is 417 cm⁻¹."]}, "run_times": {"this_calculation": ["Our DFT code, B3LYP DFPT Γ-point phonons with their ground state (10 atoms, 4×4×4 k-mesh): 8.5 min on 16 vCPUs (Intel Xeon).", "Our DFT code, r²SCAN DFPT Γ-point phonons with their ground state, 2 runs (10 atoms): 87 s (98 k-points) and 2.6 min (4×4×4 k-mesh) on 16 vCPUs (Intel Xeon).", "Together these used 3.4 vCPU-hours."]}}